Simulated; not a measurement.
{"formula": "RbK2CuF8", "space_group": "P2/m", "property": "magnetic ground state among collinear orders", "method": {"name": "r²SCAN", "program": "dft", "known_error": "On insulators without a U in our tests, it told rightly whether a magnet has a net moment or is an antiferromagnet in 124 of 135, missed measured ordered moments by 0.4 μB on average, and gave an order to 9 of 22 that really have none. Its competing phases and elements may have used any of our builds. Put on one zero, their energies agreed within 0.13 meV per atom in nine of ten, but about one magnetic run in fifty ended in another state."}, "notes": ["The moments are spins alone, and a site's is that within a sphere whose radius is about 0.4 of its atom's shortest bond.", "A label such as F2 counts that element's sites, in the structure's order."], "caution": "Some of these results are doubtful; see the notes after them.", "values": {"magnetic_order": "antiferromagnetic", "kind_of_order_is_decided_in_this_method": false, "net_moment_μB_per_formula_unit": 0.0, "site_moments_μB": {"Cu": [0.51, -0.51], "F2": [0.47, -0.47], "F1": [0.21, -0.21]}, "list_of_orders": [{"order": "the ground state's order (spins opposed in all of the Cu–Cu pairs at 4.78 Å, all at 5.43 Å and all at 7.62 Å)", "energy_meV_per_magnetic_atom": -16.6}, {"order": "spins opposed in all of the Cu–Cu pairs at 4.78 Å, all at 5.43 Å and none at 7.62 Å", "energy_meV_per_magnetic_atom": -16.6}, {"order": "the same order of the metal spins, with other directions of the spins on F (a net 0.0 μB per formula unit)", "energy_meV_per_magnetic_atom": -16.6}, {"order": "spins opposed in all of the Cu–Cu pairs at 4.78 Å, none at 5.43 Å and none at 7.62 Å", "energy_meV_per_magnetic_atom": -16.4}, {"order": "parallel spins, with other directions of the spins on F (a net 1.0 μB per formula unit)", "energy_meV_per_magnetic_atom": -16.2}, {"order": "parallel spins on Cu (a net 0.0 μB per formula unit)", "energy_meV_per_magnetic_atom": 0}]}, "structure": {"cell": {"a": 4.782, "b": 5.432, "c": 7.619, "beta": 106.23}, "sites": [["Rb", "1a", 0, 0, 0], ["K", "2n", 0.3873, 0.5, 0.7032], ["Cu", "1c", 0, 0, 0.5], ["F", "2m", 0.3248, 0, 0.718], ["F", "2n", 0.2003, 0.5, 0.9943], ["F", "4o", 0.1597, 0.2337, 0.3956]], "relaxed_in": "r²SCAN", "starting_structure": "a calculated one from the Alexandria database"}, "ground_state": {"method": "r²SCAN", "program": "dft", "energy_above_hull_meV_per_atom": 24}, "notes_on_the_results": {"notes": ["By their coarse meshes of k-points, the list's energies can be several meV off.", "The crystal's relaxation began in space group P-1 with 12 atoms in the primitive cell, and ended within 0.03 Å of the higher symmetry of space group P2/m.", "The magnetic order is undecided, since the lowest states are too close to rank with confidence. One of them has a net moment of 1.0 μB per formula unit, and the values are for another. Spins are opposed in all of the Cu–Cu pairs at 4.78 Å and in all at 5.43 Å. The spins form alternating (1 1 −1) layers, 3.5 Å apart.", "This is the lowest state found from 28 collinear starts. The list's distances and energies, per Cu, are from rougher runs with fewer k-points, on one structure close to the final one. With the two compared states relaxed and with the full k-points, this state lies 15.5 meV per Cu below parallel spins. In the list, each spin on F was started as it lies to its nearest metal spin in this state, unless it has other directions. In the list, the lowest state with parallel spins has a net 1.0 μB per formula unit, and the compared run has 2.0, so much of the final difference may be a coupling of the spins on F, and not of the metal spins. The list leaves out further states, from −16.2 up.", "Without a U, the gap in r²SCAN of a compound with moments on an open d shell can be several times too narrow."]}}